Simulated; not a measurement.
{"series": "Guests making the same hops into vacancies of amorphous Zr₄₁Si₁₁N₄₈, in which only the guest changes", "guest": "In", "host": "amorphous Zr₄₁Si₁₁N₄₈", "what": "One In atom on a site of Zr, hopping into a vacancy of that site's element beside it. A real glass needn't diffuse by vacancies, which can close up, above all when it's warm.", "method": "Plane-wave PAW DFT in our DFT code, in neutral cells at the host's own lattice, with a Gaussian smearing of 0.1 eV and no vibrational terms. r²SCAN relaxed the atoms to about 0.025 eV/Å, and ran climbing-image elastic bands to 0.06, at the one k-point (¼, ¼, ¼) and without the program's default test that a top has only one unstable direction. Its energies are single points with a search for lower electronic states, on a shifted 2×2×2 mesh, with a smooth cutoff centred on 510 eV, and are extrapolated to no smearing. PBEsol and RPBE have the same structures, scaled to the host's volume in that functional, with no relaxation or search of their own, so a very low barrier can come out negative. They start from r²SCAN's state, or for a foreign guest from V to Ni afresh, with a moment on it.", "search": "The learned potential PET-MAD-S 1.6 tried 24 random vacancies, each with up to three of its nearest like atoms. 19 stayed open at both ends of a hop with a barrier, and each took its easiest such hop. r²SCAN ran 11 of them for the host's own atom, and these are among those that it confirmed. So they aren't a fair sample of all its sites, and probably favour that atom over a guest. A guest starts from that atom's band. The potential also relaxed three bowed paths for it, and r²SCAN ran the lowest that went another way, if that was about as low. Other neighbours' hops, and the vacancy's way back round the guest, weren't tried.", "definitions": "The substitution energy is that of exchanging a host atom for the guest, with both elements as reservoirs. It and the binding count from any lower state to which the host relaxed once its atom was put back (host_settled_by_eV). A vacancy's formation energy is against its own element too. The binding is positive where the guest makes the vacancy cheaper to form. The barrier is the path's top over its start. The activation over the host's own atom is the guest's barrier, less that atom's on the same hop and less the binding. An element's reference is its crystal, relaxed in each functional: body-centred tetragonal In; hexagonal close-packed Zr. A rate is (kT/h) exp(−barrier/kT), with that prefactor assumed, for a guest that is already at the start. It ignores the hop back, and so is no rate of diffusion. Neighbours lie within 0.45 Å of the sum of the two covalent radii. Charges and volumes are Bader's, and are null where the program warned of unstable basins at or beside the guest, and for Be, whose charges proved erratic. Moments are Hirshfeld's, and in a host that is otherwise no magnet a small one on the cell alone may be an artefact. atoms_near lists those within 3.6 Å of the guest, by their x, y and z from it in Å. band is at the one k-point, and gives each image's distance of the guest from its start in Å, and its energy in eV. Of the other bands, an unfinished one was usually stopped as too high, so its top is no saddle, and one to no well ends under 0.05 eV below its top. band's_warnings are the program's own codes. estimated_change_at_a_relaxed_volume_eV comes from the pressures and the bulk modulus, and isn't included in any value.", "lab_check": "This sort of host hasn't been checked. In metallic glasses, changes between guests in the main method's mean activation over the host's own atom missed those in measured activation energies of diffusion by 105% of their size.", "known_errors": "Sites differ, and one guest's barriers in one host scatter by a median 60% of their mean. A missed path leaves a barrier too high. Twice as many bowed paths from another seed moved 48 barriers by a mean of 0.000 eV (0.0% of their mean size). Going from the one k-point to the mesh moved 1309 barriers of voids and vacancies by a mean of 0.05 eV (5% of their mean size), and a 3×3×3 mesh then moved 16 voids' barriers by a mean of 0.02 eV (1% of their mean size). VASP's r²SCAN, on the same structures, differed from 23 barriers by a mean of 0.005 eV (0.5% of their mean size). The test of a top's order left 13 voids' barriers unchanged, 12 of them in metallic glasses. Three more, in trial cells of nitrides, gave no comparison, as the repeat found a lower start. No larger cell was tried.", "the_host": {"cells": "3 periodic cells with no surface, chosen from four or five for a low energy and no strong Bragg peak, though so small a cell can be partly ordered or demixed. Learned potentials quenched them from the melt (NEP89, under 1 GPa, at about 100 and 500 K/ps; PET-MAD-S 1.6 at about 200 K/ps), with springs to keep hot anions from pairing. The learned PET-MAD-S 1.6 annealed each briefly and kept whichever of 430 or more local disturbances, swaps of unlike atoms among them, lowered it, and r²SCAN relaxed it to about zero stress. Such a glass can still settle further, and a deposited film can be more porous, less pure or crystalline.", "atoms_in_a_cell": {"N": 54, "Si": 12, "Zr": 46}, "in_r²SCAN_without_spin": {"density_g_cm3": 5.44, "one_cell's_rough_bulk_modulus_GPa": 140, "states_at_the_Fermi_level_per_eV_and_atom": 0.15}}, "over_the_hops": {"on_Zr_sites": {"substitution_energy_eV": {"count": 4, "mean": {"r²SCAN": 4.04, "PBEsol": 4.15, "RPBE": 4.06}, "r²SCAN's_range": [3.6, 4.34], "r²SCAN's_standard_error": 0.16, "methods'_agreement_beyond_0.05_eV": {"on_each_member's_sign": {"agree": 4, "disagree": 0}, "on_each_pair's_order": {"agree": 5, "disagree": 1}}}, "binding_to_the_vacancy_eV": {"count": 3, "mean": {"r²SCAN": -0.21, "PBEsol": -0.17, "RPBE": -0.13}, "r²SCAN's_range": [-0.57, 0.03], "r²SCAN's_standard_error": 0.18, "methods'_agreement_beyond_0.05_eV": {"on_each_member's_sign": {"agree": 1, "disagree": 1, "too_close_to_tell": 1}, "on_each_pair's_order": {"agree": 2, "disagree": 0, "too_close_to_tell": 1}}}, "barrier_eV": {"count": 4, "mean": {"r²SCAN": 0.67, "PBEsol": 0.69, "RPBE": 0.55}, "r²SCAN's_range": [0.18, 1.06], "r²SCAN's_standard_error": 0.19, "methods'_agreement_beyond_0.05_eV": {"on_each_member's_sign": {"agree": 4, "disagree": 0}, "on_each_pair's_order": {"agree": 5, "disagree": 0, "too_close_to_tell": 1}}}, "activation_over_the_host's_own_atom_eV": {"count": 3, "mean": {"r²SCAN": -1.46, "PBEsol": -1.55, "RPBE": -1.47}, "r²SCAN's_range": [-1.77, -1.2], "r²SCAN's_standard_error": 0.17, "methods'_agreement_beyond_0.05_eV": {"on_each_member's_sign": {"agree": 3, "disagree": 0}, "on_each_pair's_order": {"agree": 3, "disagree": 0}}}}}, "hops": [{"hop": 1, "cell": 1, "between_sites_of": "Zr", "barrier_eV": {"r²SCAN": 0.87, "PBEsol": 0.99, "RPBE": 0.8}, "end_over_start_eV": {"r²SCAN": 0.17, "PBEsol": 0.19, "RPBE": 0.19}, "substitution_energy_eV": {"r²SCAN": 3.6, "PBEsol": 3.72, "RPBE": 3.6}, "binding_to_the_vacancy_eV": {"r²SCAN": 0.03, "PBEsol": 0.04, "RPBE": 0.08}, "activation_over_the_host's_own_atom_eV": {"r²SCAN": -1.77, "PBEsol": -1.83, "RPBE": -1.79}, "barrier_of_the_host's_own_atom_eV": {"r²SCAN": 2.61, "PBEsol": 2.78, "RPBE": 2.51}, "vacancy's_formation_energy_with_no_guest_eV": {"r²SCAN": 1.91, "PBEsol": 2.04, "RPBE": 1.53}, "log10_of_the_hop's_rate_per_s": {"100 °C": {"r²SCAN": 1.2, "PBEsol": -0.4, "RPBE": 2.1, "spread": 2.5}, "400 °C": {"r²SCAN": 6.7, "PBEsol": 5.8, "RPBE": 7.2, "spread": 1.4}}, "in_r²SCAN": {"with_no_vacancy": {"distance_from_the_site_Å": 0.2, "neighbours": {"N": {"count": 3, "shortest_Å": 2.2, "mean_Å": 2.21}, "Si": {"count": 1, "shortest_Å": 2.57, "mean_Å": 2.57}, "Zr": {"count": 6, "shortest_Å": 3.05, "mean_Å": 3.25}}, "charge_e": 1.08, "volume_Å³": 16.3, "moment_μB": 0.0}, "at_the_start": {"neighbours": {"N": {"count": 3, "shortest_Å": 2.1, "mean_Å": 2.24}, "Si": {"count": 1, "shortest_Å": 2.55, "mean_Å": 2.55}, "Zr": {"count": 7, "shortest_Å": 3.14, "mean_Å": 3.42}}, "charge_e": 1.17, "volume_Å³": 17.2, "moment_μB": 0.0, "atoms_near": "N 1.38 1.44 -0.66; N -0.39 -0.63 2.09; N 1.31 -2.00 -0.11; Si -1.87 -1.40 -1.02; N -2.15 1.48 0.63; Zr 0.18 -2.74 1.52; Zr -1.50 1.30 2.58; Zr -0.89 -0.02 -3.22; Zr 0.20 -3.09 -1.61; Zr 2.54 0.96 -2.26; Zr 2.48 2.44 0.71"}, "at_the_top": {"neighbours": {"N": {"count": 2, "shortest_Å": 2.07, "mean_Å": 2.13}, "Si": {"count": 1, "shortest_Å": 2.82, "mean_Å": 2.82}, "Zr": {"count": 5, "shortest_Å": 2.9, "mean_Å": 3.24}}, "charge_e": 0.71, "volume_Å³": 21.8, "moment_μB": 0.0, "atoms_near": "N 2.01 0.50 -0.05; N -1.76 0.40 1.26; Si -1.31 -2.48 -0.30; Zr -2.85 -0.04 -0.56; Zr -0.51 -1.18 -2.65; N -0.03 -1.72 2.75; Zr -1.03 0.14 3.18; Zr 2.98 -0.17 -1.69; Si 0.09 2.74 2.19; Zr 2.91 1.47 1.43; N -2.51 -0.20 -2.57; N 1.63 -1.10 -3.01"}, "moving_most_across_the_top": "the guest", "at_the_end": {"neighbours": {"N": {"count": 1, "shortest_Å": 2.16, "mean_Å": 2.16}, "Si": {"count": 1, "shortest_Å": 2.74, "mean_Å": 2.74}, "Zr": {"count": 5, "shortest_Å": 3.1, "mean_Å": 3.34}}, "charge_e": 0.22, "volume_Å³": 25.0, "moment_μB": 0.0}, "jump_Å": 2.72, "neighbours_left_behind": 7, "other_atoms_that_moved_over_1_Å": ["N 1.1"], "band": [[0.0, 0.0], [0.3, 0.09], [0.8, 0.61], [1.3, 0.82], [2.0, 0.63], [2.5, 0.39], [2.7, 0.32], [2.7, 0.24]], "moved_with_spin": false, "rise_in_the_cell's_pressure_from_start_to_top_GPa": 0.48, "estimated_change_at_a_relaxed_volume_eV": {"barrier": -0.01}}, "notes_on_the_results": {"doubts": ["At the end, a host atom lies over 1 Å from its place in the hop of the host's own atom."]}}, {"hop": 2, "cell": 2, "between_sites_of": "Zr", "doubts": ["Some of these results are doubtful; see the notes after them."], "barrier_eV": {"r²SCAN": 0.56, "PBEsol": 0.69, "RPBE": 0.35}, "end_over_start_eV": {"r²SCAN": 0.39, "PBEsol": 0.56, "RPBE": 0.22}, "substitution_energy_eV": {"r²SCAN": 4.34, "PBEsol": 4.53, "RPBE": 4.43}, "binding_to_the_vacancy_eV": {"r²SCAN": -0.09, "PBEsol": -0.05, "RPBE": 0.05}, "activation_over_the_host's_own_atom_eV": {"r²SCAN": -1.4, "PBEsol": -1.46, "RPBE": -1.48}, "barrier_of_the_host's_own_atom_eV": {"r²SCAN": 2.05, "PBEsol": 2.2, "RPBE": 1.78}, "vacancy's_formation_energy_with_no_guest_eV": {"r²SCAN": 2.21, "PBEsol": 2.77, "RPBE": 2.02}, "log10_of_the_hop's_rate_per_s": {"100 °C": {"r²SCAN": 5.3, "PBEsol": 3.6, "RPBE": 8.1, "spread": 4.5}, "400 °C": {"r²SCAN": 8.9, "PBEsol": 8.0, "RPBE": 10.5, "spread": 2.5}}, "in_r²SCAN": {"with_no_vacancy": {"distance_from_the_site_Å": 0.1, "neighbours": {"N": {"count": 5, "shortest_Å": 2.16, "mean_Å": 2.26}, "Si": {"count": 1, "shortest_Å": 2.88, "mean_Å": 2.88}, "Zr": {"count": 7, "shortest_Å": 3.01, "mean_Å": 3.19}}, "charge_e": 1.44, "volume_Å³": 13.0, "moment_μB": 0.0, "cell's_moment_μB": 0.5}, "at_the_start": {"neighbours": {"N": {"count": 5, "shortest_Å": 2.12, "mean_Å": 2.33}, "Si": {"count": 1, "shortest_Å": 2.72, "mean_Å": 2.72}, "Zr": {"count": 6, "shortest_Å": 3.1, "mean_Å": 3.26}}, "charge_e": 1.44, "volume_Å³": 14.4, "moment_μB": 0.0, "atoms_near": "N 1.15 -1.37 -1.13; N -0.06 -0.55 2.07; N -1.30 1.86 0.18; N 2.15 0.79 1.12; N 1.06 1.55 -1.74; Si -2.07 -0.96 -1.48; Zr -1.11 2.04 -2.06; Zr -0.90 1.32 2.67; Zr 2.02 -1.13 2.25; Zr 1.35 -0.18 -3.01; Zr 2.92 1.44 -0.68; Zr -3.31 0.95 0.35"}, "at_the_top": {"neighbours": {"N": {"count": 2, "shortest_Å": 2.04, "mean_Å": 2.08}, "Si": {"count": 1, "shortest_Å": 2.46, "mean_Å": 2.46}, "Zr": {"count": 5, "shortest_Å": 3.18, "mean_Å": 3.41}}, "charge_e": 1.1, "volume_Å³": 18.2, "moment_μB": 0.0, "atoms_near": "N 0.55 0.46 1.91; N 1.67 -0.36 -1.25; Si -1.70 0.19 -1.78; N -0.30 -2.90 -0.60; N -0.84 2.95 -0.05; Zr 0.84 -2.12 -2.21; Zr -0.27 2.40 2.37; Zr 2.67 0.09 2.13; Zr -2.79 2.10 0.19; N 2.76 1.94 1.10; Zr -2.21 -2.47 -1.35"}, "moving_most_across_the_top": "the guest", "at_the_end": {"neighbours": {"N": {"count": 3, "shortest_Å": 2.07, "mean_Å": 2.17}, "Si": {"count": 1, "shortest_Å": 2.54, "mean_Å": 2.54}, "Zr": {"count": 5, "shortest_Å": 3.04, "mean_Å": 3.36}}, "charge_e": 1.26, "volume_Å³": 16.9, "moment_μB": 0.0}, "jump_Å": 1.7, "neighbours_left_behind": 7, "other_atoms_that_moved_over_1_Å": [], "band": [[0.0, 0.0], [0.3, 0.02], [0.5, 0.07], [0.7, 0.2], [0.9, 0.41], [1.0, 0.5], [1.2, 0.61], [1.5, 0.54], [1.6, 0.46], [1.7, 0.43]], "moved_with_spin": false, "rise_in_the_cell's_pressure_from_start_to_top_GPa": 0.56, "estimated_change_at_a_relaxed_volume_eV": {"barrier": 0.0}}, "notes_on_the_results": {"doubts": ["At the end, the guest lies over 1 Å from its place in the hop of the host's own atom."]}}, {"hop": 3, "cell": 2, "between_sites_of": "Zr", "no_binding": "The guest's places with and without the vacancy are 1.3 Å apart, so the difference between two sites might count as binding.", "doubts": ["At the start, the guest lies over 1 Å from its place in the hop of the host's own atom."], "barrier_eV": {"r²SCAN": 0.18, "PBEsol": 0.12, "RPBE": 0.15}, "end_over_start_eV": {"r²SCAN": -0.35, "PBEsol": -0.46, "RPBE": -0.05}, "substitution_energy_eV": {"r²SCAN": 4.04, "PBEsol": 4.19, "RPBE": 4.14}, "barrier_of_the_host's_own_atom_eV": {"r²SCAN": 0.39, "PBEsol": 0.32, "RPBE": 0.45}, "vacancy's_formation_energy_with_no_guest_eV": {"r²SCAN": 4.47, "PBEsol": 4.95, "RPBE": 3.87}, "log10_of_the_hop's_rate_per_s": {"100 °C": {"r²SCAN": 10.4, "PBEsol": 11.2, "RPBE": 10.8, "spread": 0.8}, "400 °C": {"r²SCAN": 11.8, "PBEsol": 12.2, "RPBE": 12.0, "spread": 0.4}}, "in_r²SCAN": {"with_no_vacancy": {"distance_from_the_site_Å": 0.2, "neighbours": {"N": {"count": 5, "shortest_Å": 2.13, "mean_Å": 2.3}, "Zr": {"count": 9, "shortest_Å": 3.03, "mean_Å": 3.27}}, "charge_e": 1.46, "volume_Å³": 14.0, "moment_μB": 0.0}, "at_the_start": {"neighbours": {"N": {"count": 2, "shortest_Å": 2.14, "mean_Å": 2.27}, "Si": {"count": 1, "shortest_Å": 2.81, "mean_Å": 2.81}, "Zr": {"count": 3, "shortest_Å": 2.88, "mean_Å": 3.07}}, "charge_e": 0.66, "volume_Å³": 21.3, "moment_μB": 0.0, "atoms_near": "N 0.52 -1.00 1.82; N 1.26 1.83 0.90; Si -2.79 0.33 0.08; Zr -1.05 -1.57 -2.17; Zr 0.71 0.83 2.83; Si -0.58 1.65 -2.53; N 1.07 -2.27 -2.02; Zr 1.67 2.64 -1.06; N -2.78 1.89 0.83; N -2.32 -2.49 -0.90; N 2.54 1.16 -2.23"}, "at_the_top": {"neighbours": {"N": {"count": 1, "shortest_Å": 2.02, "mean_Å": 2.02}, "Si": {"count": 1, "shortest_Å": 2.77, "mean_Å": 2.77}, "Zr": {"count": 2, "shortest_Å": 2.76, "mean_Å": 3.01}}, "charge_e": 0.8, "volume_Å³": 21.7, "moment_μB": 0.0, "atoms_near": "N 0.86 -0.37 1.79; Zr -0.99 -0.78 -2.45; N 1.24 -1.44 -2.01; Si -2.56 1.04 0.07; N -2.01 -1.76 -0.95; Zr 1.00 1.54 2.71; N 1.63 2.68 0.95; Si -0.32 2.20 -2.50"}, "moving_most_across_the_top": "the guest", "at_the_end": {"neighbours": {"N": {"count": 5, "shortest_Å": 2.12, "mean_Å": 2.29}, "Zr": {"count": 8, "shortest_Å": 3.04, "mean_Å": 3.38}}, "charge_e": 1.65, "volume_Å³": 14.0, "moment_μB": 0.0}, "jump_Å": 2.52, "neighbours_left_behind": 4, "other_atoms_that_moved_over_1_Å": [], "band": [[0.0, 0.0], [0.2, 0.04], [0.5, 0.13], [0.8, 0.15], [1.1, 0.13], [1.3, 0.09], [1.5, 0.03], [1.8, -0.05], [2.1, -0.19], [2.4, -0.32], [2.5, -0.36]], "other_bands'_tops_eV": ["0.15"], "moved_with_spin": false, "rise_in_the_cell's_pressure_from_start_to_top_GPa": -0.01, "estimated_change_at_a_relaxed_volume_eV": {"barrier": 0.0}}}, {"hop": 4, "cell": 3, "between_sites_of": "Zr", "doubts": ["Some of these results are doubtful; see the notes after them."], "barrier_eV": {"r²SCAN": 1.06, "PBEsol": 0.96, "RPBE": 0.89}, "end_over_start_eV": {"r²SCAN": -0.66, "PBEsol": -0.59, "RPBE": -0.63}, "substitution_energy_eV": {"r²SCAN": 4.16, "PBEsol": 4.16, "RPBE": 4.09}, "binding_to_the_vacancy_eV": {"r²SCAN": -0.57, "PBEsol": -0.5, "RPBE": -0.53}, "activation_over_the_host's_own_atom_eV": {"r²SCAN": -1.2, "PBEsol": -1.37, "RPBE": -1.16}, "barrier_of_the_host's_own_atom_eV": {"r²SCAN": 2.83, "PBEsol": 2.83, "RPBE": 2.58}, "vacancy's_formation_energy_with_no_guest_eV": {"r²SCAN": 5.22, "PBEsol": 5.4, "RPBE": 4.23}, "log10_of_the_hop's_rate_per_s": {"100 °C": {"r²SCAN": -1.4, "PBEsol": 0.0, "RPBE": 0.9, "spread": 2.3}, "400 °C": {"r²SCAN": 5.2, "PBEsol": 6.0, "RPBE": 6.5, "spread": 1.3}}, "in_r²SCAN": {"with_no_vacancy": {"distance_from_the_site_Å": 0.0, "neighbours": {"N": {"count": 4, "shortest_Å": 2.15, "mean_Å": 2.18}, "Zr": {"count": 4, "shortest_Å": 3.19, "mean_Å": 3.35}}, "charge_e": 1.6, "volume_Å³": 15.7, "moment_μB": 0.0}, "at_the_start": {"neighbours": {"N": {"count": 4, "shortest_Å": 2.09, "mean_Å": 2.14}, "Zr": {"count": 3, "shortest_Å": 3.13, "mean_Å": 3.28}}, "charge_e": 1.64, "volume_Å³": 15.6, "moment_μB": 0.0, "atoms_near": "N 0.55 1.21 1.61; N -1.83 -0.59 0.91; N 0.82 0.88 -1.78; N 1.38 -1.51 0.77; N -1.73 -0.91 -2.21; Zr 1.40 -0.36 2.78; Zr -3.01 -1.15 -0.55; Zr -1.06 1.03 -3.11"}, "at_the_top": {"neighbours": {"N": {"count": 4, "shortest_Å": 2.03, "mean_Å": 2.19}, "Zr": {"count": 3, "shortest_Å": 3.29, "mean_Å": 3.33}}, "charge_e": 1.58, "volume_Å³": 16.1, "moment_μB": 0.0, "cell's_moment_μB": 0.7, "atoms_near": "N 1.36 0.24 1.49; N -1.16 -1.62 0.67; N -1.58 1.64 0.12; N 1.39 0.11 -1.89; Zr -0.31 -0.04 -3.28; N -1.06 -2.02 -2.42; Zr -2.34 -2.24 -0.75; Zr -0.34 3.33 0.43; Si -3.21 1.06 0.13; N 2.24 -2.58 0.79"}, "moving_most_across_the_top": "Si, 6.2 Å from the guest", "at_the_end": {"neighbours": {"N": {"count": 5, "shortest_Å": 2.16, "mean_Å": 2.28}, "Zr": {"count": 4, "shortest_Å": 3.29, "mean_Å": 3.47}}, "charge_e": 1.71, "volume_Å³": 13.8, "moment_μB": 0.0, "cell's_moment_μB": 0.5}, "jump_Å": 3.19, "neighbours_left_behind": 4, "other_atoms_that_moved_over_1_Å": ["Si 1.7"], "band": [[0.0, 0.0], [0.1, 0.07], [0.2, 0.29], [1.1, 0.59], [1.2, 0.82], [1.3, 1.05], [1.3, 1.07], [1.3, 0.65], [1.8, 0.45], [2.7, -0.18], [3.2, -0.65]], "moved_with_spin": false, "rise_in_the_cell's_pressure_from_start_to_top_GPa": -0.13, "estimated_change_at_a_relaxed_volume_eV": {"barrier": 0.02}}, "notes_on_the_results": {"doubts": ["The motion across the top is chiefly that of other atoms, so the barrier of the hopping atom's own step may differ.", "At the end, a host atom lies over 1 Å from its place in the hop of the host's own atom."]}}], "run_times": ["r²SCAN relaxations and elastic bands in our DFT code, for a hop into a vacancy, 4 runs (111 atoms): 23 to 46 s each on one H200.", "searches for lower electronic states, and single points in r²SCAN, PBEsol and RPBE, in our DFT code, 7 runs (111 to 112 atoms): 25 to 129 s each on one H200.", "a search for paths on the learned potential PET-MAD-S 1.6, 4 runs (111 atoms): 461 to 577 s each on 4 vCPUs (AMD EPYC, Intel Xeon).", "r²SCAN relaxations and elastic bands in our DFT code, for a hop into a vacancy, 4 runs (111 atoms): 26 to 44 s each on one H100.", "searches for lower electronic states, and single points in r²SCAN, PBEsol and RPBE, in our DFT code, 8 runs (111 to 112 atoms): 28 to 98 s each on one H100.", "r²SCAN relaxations in our DFT code, of a guest on the host's site, 4 runs (112 atoms): 111 to 132 s each on 8 vCPUs (AMD EPYC 9755).", "r²SCAN relaxation of an element's crystal in our DFT code, 2 runs (1 to 2 atoms): 12 to 19 s each on 8 vCPUs (AMD EPYC).", "PBEsol relaxation of an element's crystal in our DFT code, 2 runs (1 to 2 atoms): 8 to 16 s each on 8 vCPUs (AMD EPYC).", "RPBE relaxation of an element's crystal in our DFT code, 2 runs (1 to 2 atoms): 9 to 20 s each on 8 vCPUs (AMD EPYC)."]}